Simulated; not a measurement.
{"formula": "Mg2ZnTe3", "space_group": "Cc", "property": "point defect", "of": {"defect": "interstitial Mg"}, "method": {"name": "r²SCAN+rVV10 supercell at one k-point, searched from several starting structures in PBEsol, corrected for its size, and set against HSE06's band edges", "program": "VASP 6.6.1, with our DFT code for the band edges and the permittivity, and pydefect 0.10.1 for the correction", "known_error": "This sort of defect wasn't checked systematically, but donors' levels deeper than 0.1 eV were 0.4 eV from measured ones on average, and anion vacancies' 0.6 eV; formation energies were 0.5 eV off for Schottky and Frenkel pairs, nearly all in halides, and a like calculation of neutral oxygen vacancies was 0.8 eV off."}, "notes": ["Charges from +2 to 0 were calculated, in a supercell of 48 atoms whose images lie 11.8 Å apart. There, at one mean-value k-point, away from Γ, VASP relaxed seven defect structures with PBEsol, and then, with r²SCAN+rVV10, the best at each charge that the defect held. A relaxation stops, often at its first step in the second functional, once it is predicted to gain under 4 meV more in the first or 8 meV in the second, and that gain is counted. One that runs out of steps may have up to 50 meV left. The size correction (after Kumagai and Oba) uses a static permittivity of 8.2.", "Only its likeliest places were calculated, so a lower one may have been missed. Only the nearest neighbours are listed, so longer bonds may be left out. HSE06 often makes so wide a gap too narrow, by a few tenths of an eV or, in the widest, by over 2 eV, so levels may lie further from one edge or both than is given, and one just inside the true gap may be missed. The edges' error also passes into the formation energies of charged states, and of those with a shallow or localised carrier.", "The remaining notes are on the crystal's structure and ground state.", "The gap in r²SCAN+rVV10 is typically 20 to 30% too narrow, by our tests.", "With spin–orbit coupling a gap in r²SCAN+rVV10 is usually too narrow, so it needn't be nearer the real one than the gap without."], "caution": "Some of these results are doubtful; see the notes after them.", "structure": {"cell": {"a": 7.737, "b": 13.444, "c": 7.714, "beta": 109.17}, "sites": [["Mg", "4a", 0, 0.0841, 0], ["Mg", "4a", 0.0006, 0.253, 0.5006], ["Zn", "4a", 0.0012, 0.4199, 0.0014], ["Te", "4a", 0.3633, 0.4159, 0.1189], ["Te", "4a", 0.3799, 0.2421, 0.6199], ["Te", "4a", 0.3824, 0.077, 0.1364]], "relaxed_in": "r²SCAN+rVV10", "starting_structure": "a calculated one from the Alexandria database"}, "values": {"host_band_gap_eV": 2.93, "stable_charges": null, "transition_levels": [{"charges": "+2/+1", "above_valence_band_eV": null, "below_conduction_band_eV": null}, {"charges": "+1/0", "above_valence_band_eV": null, "below_conduction_band_eV": null}], "formation_energy_with_fermi_level_at_valence_band_top_eV": {"+2": -1.1, "+1": null, "0": 3.74}, "formation_energy_with_fermi_level_in_mid_gap_eV": null, "growth_for_these_energies": {"favours_the_defect": "most", "chemical_potentials_from_elements_at_0_K_eV": {"Mg": -0.99}, "in_equilibrium_with": ["the phases into which the crystal would decompose, in its place", "elemental Zn", "solid MgTe from the Materials Project", "solid ZnTe from the Materials Project"]}, "opposite_growth": {"chemical_potentials_from_elements_at_0_K_eV": {"Mg": -1.97}, "in_equilibrium_with": ["the phases into which the crystal would decompose, in its place", "solid MgTe from the Materials Project", "solid MgTe₂ from the Materials Project"], "adds_to_formation_energy_eV": 0.98}, "unpaired_electrons": {"+2": 0, "+1": 1, "0": 0}}, "ground_state": {"method": "r²SCAN+rVV10", "program": "our DFT code", "energy_above_hull_meV_per_atom": 14, "magnetic_order": "none"}, "notes_on_the_results": {"notes": ["Aligned by the mean electrostatic potential, HSE06's valence-band top lies 0.27 eV below r²SCAN+rVV10's, and its conduction-band bottom 0.06 eV above r²SCAN+rVV10's, whose gap is 2.59 eV with the supercell's settings. These values leave out spin–orbit coupling, which narrows the ground state's gap by 0.25 eV. Unless it is said below, a deep level stays put while those edges move, so its depth changes by that edge's shift.", "The charges' crossing (+2/0) lies 2.42 eV above the valence-band top.", "At a charge of +2, it has 4 Te at 2.77 Å, 2 Zn at 3.20 to 3.31 Å and 3 Mg at 3.27 to 3.33 Å. At a charge of 0, it has 4 Te at 2.84 to 3.09 Å, 4 Mg at 2.93 to 3.23 Å and 2 Zn at 3.23 to 3.31 Å. At a charge of +1 the defect has the localised electron. 29% of its orbital is on one Zn, with 39% in all on two Te and 6% on one Mg nearby. The Zn's 4 bonds to Te, of 2.60 to 2.77 Å, lengthen by between 0.05 and 0.30 Å.", "These energies put the crystal 14 meV per atom above its competing phases of other formulas, which is within the functional's error, so it is taken as level with them, which narrows the chemical potentials' range or fixes them. From its element at 0 K, whatever else that would form, it costs 0.99 eV less.", "The following capture's numbers are only for information, and aren't settled, since the energy of one of its two charges isn't. At a charge of +1 the defect can capture a hole from the valence-band top, which frees 2.06 eV. The atoms then move, by 7.7 amu^½ Å in mass-weighted distance, and give 0.76 eV to phonons, so the emission peaks at 1.30 eV. Of that relaxation, 0.08 eV is the correction for the cell's size, mostly for the ions' polarisation beyond it. The motion and its forces are only those within the cell. By the forces that set off that motion, the phonons' mean energy is 17 meV, and so the Huang–Rhys factor is 44. That makes the band 0.27 eV wide at half its height in the cold, and 0.48 eV at 300 K. The two states' parabolas cross 0.56 eV up, which is the classical barrier to capture without light. Any error in HSE06's gap passes into these energies.", "No run was made at a negative charge, since the search stops where PBEsol shows no level of the defect's own for more electrons, so such a state isn't ruled out.", "At a charge of +1 the electron is loosely trapped. In our tests such ones came out up to 1.1 eV deeper than in HSE06, so that charge's energy and levels aren't settled. That charge may be the lowest in mid-gap, so the energy there isn't settled.", "These numbers aren't settled, and are only for information. The charges that came out stable are +2, +1 and 0. With the Fermi level at the valence-band top, the formation energy came out at 0.96 eV at a charge of +1. A localised carrier's energy is from an orbital of the distorted cell without it, and moves with its band edge from r²SCAN to HSE06. Counted from the valence-band top, the runs put the level (+2/+1) at 2.06 eV and the level (+1/0) at 2.77 eV. In mid-gap the formation energy came out at 1.83 eV.", "With the Fermi level less than 0.55 eV above the valence-band top its energy is below zero, so it would form until it had pushed the Fermi level back."]}, "run_times": {"this_property": ["Our DFT code, r²SCAN single point, 2 runs (12 atoms): 28 s (3×3×3 k-mesh) and 40 s (5×5×5 k-mesh) on 4 vCPUs.", "Our DFT code, r²SCAN single point with band energies, 3 runs (12 atoms): from 17 s (4×4×4 k-mesh, bands at 4 k-points) to 2.6 min (3×3×3 k-mesh, bands at 80 k-points) on 4 vCPUs, summing to 3.2 min.", "Our DFT code, HSE06 single point with band energies (12 atoms, 3×3×3 k-mesh, bands at 3 k-points): 75 s on 16 vCPUs (AMD EPYC).", "Our DFT code, r²SCAN DFPT Γ-point phonons, permittivity and Born charges with their ground state (12 atoms, 36 k-points, further k-points of its own for the field's response): 8.8 min on 4 vCPUs (Intel Xeon Platinum 8259CL).", "pydefect, finite-size charge corrections, 10 runs: 2 to 4 s each on 4 vCPUs, summing to 24 s.", "Its runs, timed or not, include those on the perfect crystal, and any on an element, but not those behind its hull of competing phases."]}}